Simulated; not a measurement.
{"formula": "Rb2LiErCl6", "space_group": "Fm-3m", "property": "relaxed structure and formation energy", "method": {"name": "r²SCAN+rVV10", "program": "our DFT code"}, "notes": ["A learned potential took the relaxation's first steps, and DFT finished it. No distortion of lower symmetry was looked for, except any that an order of spins or orbitals brings, so the crystal may be unstable against one.", "The hull is built from a list of measured and predicted phases of these elements, in the same method. Most of those were relaxed by a learned potential and then loosely by DFT, which in a few left the potential's cell as it was.", "The formation energy is relative to bcc Rb, bcc Li, hcp Er (taken without spin, though weak 5d moments would lower that metal by about 20 meV per atom in r²SCAN with 4f frozen) and Cl₂ molecules.", "Our list of phases has no other structure of this formula, so none was compared.", "The relaxed crystal is itself among the listed phases, one from the Materials Project.", "Er is calculated as trivalent, with its 4f electrons held in the core, so their moment and levels are left out. Its PAW file is pslibrary's, regenerated with an added f projector that was set by agreement with VASP.", "Holding 4f in the core leaves false steps in formation energy from one lanthanide to the next. The energy above the hull mostly cancels these steps. A frozen 4f shell overstates the lanthanides' contraction. In our r²SCAN tests against measured cells, insulators' volumes were typically 2% too large with Pr or Nd and 1 to 2% too small with Dy to Tm, against 0.5% too large with Y, La or Lu.", "The gap in r²SCAN+rVV10 is usually too narrow, but the 4f levels that are left out, above all Pr's and Tb's, can really lie inside a wide gap, and make the real one narrower still."], "values": {"formation_energy_eV_per_atom": -2.491, "energy_above_hull_meV_per_atom": 0, "band_gap_eV": 5.68, "gap_is_direct": true, "least_direct_gap_eV": 5.68, "density_g_per_cm3": 3.49, "volume_Å3_per_atom": 26.51, "magnetic_order_without_4f_moments": "none", "dimensions_of_bonding": 3, "is_polar": false, "nearest_neighbours_Å": {"Li–Cl": 2.52, "Er–Cl": 2.58, "Rb–Cl": 3.61}, "neighbours": {"Rb": "12 Cl at 3.61 Å [RbCl₁₂ cuboctahedron]", "Li": "6 Cl at 2.52 Å [LiCl₆ octahedron]", "Er": "6 Cl at 2.58 Å [ErCl₆ octahedron]", "Cl": "1 Li at 2.52 Å, 1 Er at 2.58 Å and 4 Rb at 3.61 Å"}, "lowest_mixture_of_other_formulas": [{"formula": "Rb3ErCl6", "space_group": "C2/c", "share_of_atoms": 0.6, "formation_energy_eV_per_atom": -2.529, "structure_is_from": "the Materials Project"}, {"formula": "LiCl", "space_group": "Fm-3m", "share_of_atoms": 0.2, "formation_energy_eV_per_atom": -2.126, "structure_is_from": "the Materials Project"}, {"formula": "RbEr2Cl7", "space_group": "Pnma", "share_of_atoms": 0.2, "formation_energy_eV_per_atom": -2.671, "structure_is_from": "the Materials Project"}], "energy_above_that_mixture_meV_per_atom": -15}, "structure": {"cell": {"a": 10.198}, "sites": [["Rb", "8c", 0.25, 0.25, 0.25], ["Li", "4a", 0, 0, 0], ["Er", "4b", 0.5, 0.5, 0.5], ["Cl", "24e", 0.2469, 0, 0]], "relaxed_in": "r²SCAN+rVV10", "before_relaxation": {"source": "a calculated one from the Materials Project", "space_group": "Fm-3m", "cell": {"a": 10.443}, "sites": [["Rb", "8c", 0.25, 0.25, 0.25], ["Li", "4a", 0, 0, 0], ["Er", "4b", 0.5, 0.5, 0.5], ["Cl", "24e", 0.2498, 0, 0]]}}, "notes_on_the_results": {"notes": ["Through its 6 Cl, Li shares corners with 6 Er. Through its 6 Cl, Er shares corners with 6 Li. That count leaves out Rb.", "No moments survive from a start with parallel spins.", "The band gap is direct, at Γ."], "on_the_method": {"known_error": "On compounds with a large volume per atom in our tests, it missed measured formation enthalpies by 0.06 eV per atom and volumes by 1.7% on average. Its competing phases and elements may have used any of our builds. Put on one zero, their energies agreed within 0.13 meV per atom in nine of ten, but about one magnetic run in fifty ended in another state."}}, "run_times": {"relaxation_and_ground_state": ["The learned potential PET-OMat, first guess at the structure, which DFT may not use (10 atoms): 7 s on 4 vCPUs (AMD EPYC).", "Our DFT code, r²SCAN+rVV10 single point, 2 runs (10 atoms): 9 s (5×5×5 k-mesh) and 17 s (4×4×4 k-mesh, spin-polarised) on 4 vCPUs (Intel Xeon).", "Our DFT code, r²SCAN+rVV10 relaxation (10 atoms, 4×4×4 k-mesh, 5 steps): 15 s on 4 vCPUs (Intel Xeon).", "Our DFT code, r²SCAN+rVV10 single point with band energies, 2 runs (10 atoms, 4×4×4 k-mesh): 7 s (bands at 2 k-points) and 11 s (bands at 20 k-points) on 4 vCPUs (Intel Xeon).", "Together these used 4.4 vCPU-minutes."]}}